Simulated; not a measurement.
{"formula": "CuZnSb", "space_group": "F-43m", "property": "relaxed structure and formation energy", "method": {"name": "r²SCAN", "program": "dft", "known_error": "On compounds other than oxides and halides in our tests, it missed measured formation enthalpies by 0.06 eV per atom and volumes by 1.6% on average. Its competing phases and elements may have used any of our builds. Put on one zero, their energies agreed within 0.13 meV per atom in nine of ten, but about one magnetic run in fifty ended in another state."}, "notes": ["A learned potential took the relaxation's first steps, and DFT finished it. No distortion of lower symmetry was looked for, except any that an order of spins or orbitals brings, so the crystal may be unstable against one.", "The values with spin–orbit coupling rest on a further run, with no atom moved. All the others leave it out.", "The hull is built from a list of measured and predicted phases of these elements, in the same method. Most of those were relaxed by a learned potential and then loosely by DFT, which in a few left the potential's cell as it was.", "In our tests the cohesive energies of 22 transition metals missed by 0.4 eV per atom on average, and a compound carries its elements' errors in proportion.", "The states at the Fermi level are averaged over about 0.1 eV.", "The formation energy is relative to fcc Cu, hcp Zn and rhombohedral Sb.", "Our list of phases has no other structure of this formula, so none was compared."], "values": {"formation_energy_eV_per_atom": -0.031, "energy_above_hull_meV_per_atom": 61, "cohesive_energy_eV_per_atom": 2.67, "band_gap_eV": 0.0, "states_at_fermi_level_per_eV_per_atom": 0.25, "unenhanced_sommerfeld_coefficient_mJ_per_K2_per_mol_of_atoms": 0.6, "density_g_per_cm3": 7.51, "volume_Å3_per_atom": 18.49, "magnetic_order": "none", "formation_energy_with_spin_orbit_eV_per_atom": -0.029, "band_gap_with_spin_orbit_eV": 0.0, "states_at_fermi_level_with_spin_orbit_per_eV_per_atom": 0.26, "dimensions_of_bonding": 3, "is_polar": false, "nearest_neighbours_Å": {"Cu–Sb": 2.62, "Cu–Zn": 2.62}, "neighbours": {"Cu": "4 Zn at 2.62 Å and 4 Sb at 2.62 Å", "Zn": "4 Cu at 2.62 Å and 6 Sb at 3.03 Å", "Sb": "4 Cu at 2.62 Å and 6 Zn at 3.03 Å"}, "lowest_mixture_of_other_formulas": [{"formula": "ZnSb2", "space_group": "P2_1/c", "share_of_atoms": 0.5, "formation_energy_eV_per_atom": -0.097, "structure_is_by_analogy": true}, {"formula": "Cu3Zn", "space_group": "Pm-3m", "share_of_atoms": 0.386, "formation_energy_eV_per_atom": -0.076, "structure_is_by_analogy": true}, {"formula": "Cu5Zn8", "space_group": "I-43m", "share_of_atoms": 0.114, "formation_energy_eV_per_atom": -0.126, "structure_is_from": "the Materials Project"}], "energy_above_that_mixture_meV_per_atom": 61}, "structure": {"cell": {"a": 6.054}, "sites": [["Cu", "4a", 0, 0, 0], ["Zn", "4c", 0.25, 0.25, 0.25], ["Sb", "4d", 0.75, 0.75, 0.75]], "relaxed_in": "r²SCAN", "before_relaxation": {"source": "a calculated one from the Alexandria database", "space_group": "F-43m", "cell": {"a": 6.13}, "sites": [["Cu", "4a", 0, 0, 0], ["Zn", "4c", 0.25, 0.25, 0.25], ["Sb", "4d", 0.75, 0.75, 0.75]]}}, "notes_on_the_results": {"notes": ["The relaxed crystal is itself among the listed phases, one built by analogy with a form of MgCuSb.", "No lower state came from starting with parallel spins.", "Its electrons could fill whole bands, but these overlap the next by at least 1.96 eV."]}, "run_times": {"relaxation_and_ground_state": ["The learned potential PET-MAD, first guess at the structure, which DFT may not use (3 atoms): 13 s on 4 vCPUs (Intel Xeon).", "r²SCAN single point, 4 runs (3 atoms): from 2 s (8×8×8 k-mesh, light settings) to 6 s (6×6×6 k-mesh, spin-polarised) on 4 vCPUs (AMD EPYC), summing to 14 s.", "r²SCAN relaxation, 2 runs (3 atoms): 6 s (16×16×16 k-mesh, 2 steps) and 7 s (9×9×9 k-mesh, 4 steps) on 4 vCPUs (AMD EPYC).", "r²SCAN single point with band energies (3 atoms, 9×9×9 k-mesh, bands at 132 k-points): 7 s on 4 vCPUs (AMD EPYC).", "r²SCAN single point with density of states (3 atoms, 14×14×14 k-mesh): 5 s on 4 vCPUs (AMD EPYC).", "r²SCAN+SOC single point with density of states (3 atoms, 14×14×14 k-mesh): 15 s on 16 vCPUs (AMD EPYC).", "Together these used 7.5 vCPU-minutes."]}}